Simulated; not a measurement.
{"material": "amorphous Ti₅₉La₄₁ oxide", "nominal_atomic_percent": {"La": 14.67, "O": 64.22, "Ti": 21.11}, "how_its_cells_were_made": "The learned potential PET-MAD-S 1.6 cooled 6 melts of about 100 atoms (starting temperature 3500 to 4100 K) at 76 to 91 K/ps, with its pressure corrected to DFT's, to 45% of their starting temperature, and then to 300 K in a few ps. VASP, in r²SCAN+rVV10 without spin, then relaxed each glass's atoms and volume at 0 K. Springs kept the hot anions from pairing. So fast a quench leaves more disorder than a real glass has, and the composition may really crystallise or unmix.", "cell": "Number 3 of 6. One cell's values scatter about the glass's.", "atoms_in_the_cell": {"La": 16, "O": 66, "Ti": 21}, "structure": {"method": "A learned potential's quench, last relaxed in r²SCAN+rVV10 by our DFT code.", "cubic_cell_side_angstrom": 11.182, "positions_angstrom": {"La": [[3.69, 2.21, 0.96], [5.23, 1.84, 5.24], [10.04, 2.62, 11.07], [7.97, 7.04, 6.38], [4.43, 8.91, 6.46], [1.24, 6.75, 7.58], [6.65, 3.46, 9.37], [4.11, 5.91, 9.52], [6.72, 10.93, 0.88], [10.02, 6.07, 2.71], [3.76, 9.44, 10.54], [10.78, 10.11, 2.41], [10.03, 3.86, 7.07], [10.16, 9.56, 8.67], [1.63, 0.43, 6.74], [2.48, 7.16, 3.37]], "O": [[6.02, 4.49, 4.8], [4.38, 2.74, 3.33], [4.43, 8.83, 3.96], [1.31, 6.66, 1.3], [8.28, 4.4, 2.57], [0.67, 9.15, 7.24], [6.03, 5.51, 10.71], [5.51, 4.86, 7.79], [3.14, 4.9, 2.27], [1.14, 9.5, 10.9], [10.94, 0.44, 0.58], [5.72, 10.74, 9.75], [8.72, 2.32, 8.8], [5.91, 4.36, 1.88], [10.12, 6.35, 7.4], [10.88, 4.51, 1.01], [5.28, 8.22, 9.08], [7.96, 3.81, 0.18], [10.89, 7.38, 9.61], [1.79, 2.4, 5.06], [9.7, 1.13, 6.47], [8.08, 2.98, 5.91], [8.2, 10.79, 8.44], [1.46, 2.77, 2.1], [10.84, 8.05, 3.79], [10.32, 8.15, 0.98], [10.25, 2.59, 4.06], [7.47, 7.04, 1.98], [9.4, 9.05, 6.1], [8.66, 6.37, 11.05], [8.24, 7.79, 8.62], [4.91, 6.53, 3.12], [6.2, 1.58, 7.79], [3.64, 1.98, 7.06], [0.87, 4.77, 6.1], [8.27, 5.0, 8.44], [2.92, 0.3, 11.05], [0.6, 10.48, 4.78], [7.29, 0.46, 5.69], [2.41, 4.46, 10.87], [0.44, 0.15, 8.91], [3.66, 6.8, 7.25], [5.73, 7.0, 5.76], [2.16, 9.52, 2.59], [3.5, 10.68, 8.18], [9.1, 10.95, 4.08], [3.54, 4.61, 5.31], [2.61, 4.6, 8.15], [11.05, 4.44, 9.29], [7.38, 2.24, 3.64], [2.39, 7.43, 9.97], [0.81, 4.99, 3.39], [7.78, 9.23, 10.59], [8.39, 9.61, 1.9], [5.4, 8.79, 1.36], [4.58, 0.15, 2.27], [1.18, 2.21, 10.45], [1.05, 2.64, 7.67], [4.36, 2.4, 9.71], [8.5, 1.44, 1.3], [1.78, 7.83, 5.43], [7.16, 8.76, 4.25], [6.03, 2.0, 0.74], [3.64, 11.07, 5.11], [6.69, 9.32, 6.98], [8.91, 5.4, 4.94]], "Ti": [[8.93, 1.46, 4.76], [8.1, 1.13, 7.54], [1.44, 3.61, 9.29], [5.89, 7.99, 2.9], [1.11, 0.3, 10.58], [2.23, 3.68, 6.44], [9.22, 6.33, 9.18], [7.36, 2.75, 1.76], [8.49, 8.23, 0.77], [7.99, 9.96, 5.28], [6.73, 9.32, 8.92], [0.18, 8.89, 5.38], [0.83, 7.74, 11.01], [7.22, 5.43, 0.84], [4.78, 5.6, 6.33], [4.68, 4.53, 3.22], [1.49, 4.71, 1.29], [3.57, 10.36, 3.38], [4.51, 1.1, 8.49], [0.8, 3.19, 3.72], [7.75, 4.09, 4.4]]}}, "density": {"method": "The volume that VASP's r²SCAN+rVV10 gave after the learned potential's quench.", "known_error": "It was 4% from the measured density (root mean square) in 45 oxide glasses and dense films.", "g_per_cm3": 5.09}, "thermal_conductivity": {"method": "Calculated by the harmonic theory of Allen and Feldman, in r²SCAN+rVV10 without spin, by our plane-wave PAW DFT code. That relaxed the cell's atoms again at its volume, to 0.003 eV/Å, and found its force constants by perturbation theory, at 500 eV and Γ. They were interpolated to 4×4×4 wavevectors, with the long-ranged forces of the Born charges. A mode's diffusivity sums its couplings to the others by the heat flux, and we gave that sum's delta function a Gaussian's standard deviation of 1 meV, which is four spacings of the lower half of the modes. The modes have Bose–Einstein statistics, and the structure is frozen at every temperature. Anharmonicity, the long free paths of sound waves, any electrons' heat and a film's interfaces are left out.", "known_error": "It usually reads low, and it failed its check on films. For about 55 bulk oxide glasses at room temperature, it gave a median 0.8 of the measured value, and 0.65 to 1.1 for eight in ten. About a quarter of those were measured as diffusivities, which we multiplied by our own heat capacities. For 19 oxide and nitride films the median was 0.8 too, but that range was 0.5 to 1.6, and it predicted the changes between one laboratory's films no better than assuming none. In–Zn and In–Ga–Zn oxides read 0.45 to 0.75, and no oxide of Hf or Zr could be checked. Other temperatures are nearly unchecked, and the cold values can be much lower still, as Si₃N₄'s was at 100 K.", "at_300_k_w_per_m_k": 0.849, "along_x_y_and_z_at_300_k_w_per_m_k": [0.833, 0.87, 0.843], "by_temperature_w_per_m_k": {"100 K": 0.418, "150 K": 0.583, "200 K": 0.702, "250 K": 0.788, "300 K": 0.849, "400 K": 0.925, "500 K": 0.968, "600 K": 0.994}}, "dielectric_response": {"method": "Perturbation theory in r²SCAN+rVV10 by our DFT code, on a shifted 2×2×2 mesh, with the ions' part from the harmonic modes at Γ. One soft mode can dominate that part in a cell.", "known_error": "These weren't themselves checked against measurements. In 356 oxide cells both constants were a median 2% above those of a method in VASP, whose static constant erred by about 25% against measured oxides. That one was 1.6 to 1.8 times too high for five of nine films with much La or Zr, and only 0.4 to 0.6 of the four highest measured constants, those of Nb₂O₅, SrTa₂O₆, LaLuO₃ and a bismuth borate.", "electronic_dielectric_constant": 4.64, "static_dielectric_constant": 23.7, "mean_born_charges_e": {"La": 4.3, "O": -2.54, "Ti": 4.7}}, "run_times": ["r²SCAN+rVV10 relaxation, perturbation theory with a field and Allen–Feldman sums in our DFT code (103 atoms): 539 s on 16 vCPUs (AMD EPYC)."]}